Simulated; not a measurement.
{"formula": "Mg4Au2In5", "space_group": "P2/m", "property": "relaxed structure and formation energy", "method": {"name": "r²SCAN", "program": "dft", "known_error": "On alloys and other crystals with few anions or none in our tests, it missed measured formation enthalpies by 0.05 eV per atom and volumes by 1.5% on average. Its competing phases and elements may have used any of our builds. Put on one zero, their energies agreed within 0.13 meV per atom in nine of ten, but about one magnetic run in fifty ended in another state."}, "notes": ["A learned potential took the relaxation's first steps, and DFT finished it. No distortion of lower symmetry was looked for, except any that an order of spins or orbitals brings, so the crystal may be unstable against one.", "The values with spin–orbit coupling rest on a further run, with no atom moved. All the others leave it out.", "The hull is built from a list of measured and predicted phases of these elements, in the same method. Most of those were relaxed by a learned potential and then loosely by DFT, which in a few left the potential's cell as it was.", "In our tests the cohesive energies of 22 transition metals missed by 0.4 eV per atom on average, and a compound carries its elements' errors in proportion.", "The states at the Fermi level are averaged over about 0.1 eV.", "A label such as Mg1 counts that element's sites, in the structure's order.", "The formation energy is relative to hcp Mg, fcc Au and tetragonal In.", "Our list of phases has no other structure of this formula, so none was compared."], "values": {"formation_energy_eV_per_atom": -0.289, "energy_above_hull_meV_per_atom": 17, "cohesive_energy_eV_per_atom": 2.62, "band_gap_eV": 0.0, "states_at_fermi_level_per_eV_per_atom": 0.31, "unenhanced_sommerfeld_coefficient_mJ_per_K2_per_mol_of_atoms": 0.73, "density_g_per_cm3": 7.4, "volume_Å3_per_atom": 21.74, "magnetic_order": "none", "formation_energy_with_spin_orbit_eV_per_atom": -0.297, "band_gap_with_spin_orbit_eV": 0.0, "states_at_fermi_level_with_spin_orbit_per_eV_per_atom": 0.31, "dimensions_of_bonding": 3, "is_polar": false, "nearest_neighbours_Å": {"Mg–Au": 2.76, "Au–In": 2.87, "Mg–In": 3.06}, "neighbours": {"Mg1": "4 Au (2 at 2.80 and 2 at 2.85 Å), 6 In (2 at 3.14, 2 at 3.23 and 2 at 3.38 Å) and 2 Mg at 3.27 Å", "Mg2": "2 Au at 2.76 Å (73° apart), 8 In (2 at 3.06, 4 at 3.16 and 2 at 3.22 Å) and 2 Mg at 3.27 Å", "Au": "6 Mg (2 at 2.76, 2 at 2.80 and 2 at 2.85 Å), 2 In at 2.87 and 2.93 Å and 3 Au (1 at 2.90 and 2 at 3.27 Å)", "In1": "4 Mg at 3.06 Å and 6 In (2 at 3.06, 2 at 3.15 and 2 at 3.27 Å)", "In2": "1 Au at 2.93 Å, 6 Mg (2 at 3.14, 2 at 3.22 and 2 at 3.38 Å) and 5 In at 3.15 to 3.42 Å", "In3": "1 Au at 2.87 Å, 5 In at 3.06 to 3.42 Å and 6 Mg (4 at 3.16 and 2 at 3.23 Å)"}, "lowest_mixture_of_other_formulas": [{"formula": "MgAuIn", "space_group": "F-43m", "share_of_atoms": 0.545, "formation_energy_eV_per_atom": -0.464, "structure_is_from": "Alexandria"}, {"formula": "Mg3In4", "space_group": "Cmmm", "share_of_atoms": 0.364, "formation_energy_eV_per_atom": -0.123, "structure_is_by_analogy": true}, {"formula": "Mg2In5", "space_group": "P4/mbm", "share_of_atoms": 0.091, "formation_energy_eV_per_atom": -0.096, "structure_is_by_analogy": true}], "energy_above_that_mixture_meV_per_atom": 17}, "structure": {"cell": {"a": 7.692, "b": 3.274, "c": 9.509, "beta": 92.87}, "sites": [["Mg", "2m", 0.2904, 0, 0.5732], ["Mg", "2m", 0.2955, 0, 0.1425], ["Au", "2n", 0.4125, 0.5, 0.3612], ["In", "1b", 0, 0.5, 0], ["In", "2n", 0.0321, 0.5, 0.3319], ["In", "2n", 0.353, 0.5, 0.8647]], "relaxed_in": "r²SCAN", "before_relaxation": {"source": "a calculated one from the Alexandria database", "space_group": "P2/m", "cell": {"a": 7.755, "b": 3.303, "c": 9.649, "beta": 93.68}, "sites": [["Mg", "2m", 0.2894, 0, 0.5701], ["Mg", "2m", 0.2962, 0, 0.1422], ["Au", "2n", 0.4134, 0.5, 0.3597], ["In", "1b", 0, 0.5, 0], ["In", "2n", 0.0289, 0.5, 0.3326], ["In", "2n", 0.3499, 0.5, 0.8644]]}}, "notes_on_the_results": {"notes": ["The relaxed crystal is itself among the listed phases, one from Alexandria.", "No moments survive from a start with parallel spins."]}, "run_times": {"relaxation_and_ground_state": ["The learned potential PET-MAD, first guess at the structure, which DFT may not use (11 atoms): 11 s on 4 vCPUs (AMD EPYC).", "r²SCAN single point, 4 runs (11 atoms): from 8 s (140 k-points, light settings) to 22 s (360 k-points) on 4 vCPUs (Intel Xeon 6975P-C), summing to 58 s.", "r²SCAN relaxation (11 atoms, 160 k-points, 8 steps): 50 s on 4 vCPUs (Intel Xeon 6975P-C).", "r²SCAN relaxation (11 atoms, 360 k-points, 5 steps): 16 s on 16 vCPUs (AMD EPYC).", "r²SCAN single point with band energies (11 atoms, 180 k-points, bands at 257 k-points): 16 s on 16 vCPUs (AMD EPYC).", "r²SCAN single point with density of states (11 atoms, 108 k-points, 864-point k-mesh for the density of states): 45 s on 4 vCPUs (Intel Xeon Platinum 8488C).", "r²SCAN+SOC single point with density of states (11 atoms, 108 k-points, 864-point k-mesh for the density of states): 45 s on 16 vCPUs (AMD EPYC).", "Together these used 31 vCPU-minutes."]}}